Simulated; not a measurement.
{"formula": "PbFe2Cl6", "space_group": "C2/c", "property": "magnetic ground state among collinear orders", "method": {"name": "r²SCAN+U+rVV10 (U = 2.5 eV on Fe)", "program": "dft", "known_error": "On oxides and halides with a U in our tests, it told rightly whether a magnet has a net moment or is an antiferromagnet in 158 of 184, missed measured ordered moments by 0.3 μB on average, and gave an order to 10 of 11 that really have none. Its competing phases and elements may have used any of our builds. Put on one zero, their energies agreed within 0.13 meV per atom in nine of ten, but about one magnetic run in fifty ended in another state."}, "notes": ["The moments are spins alone, and a site's is that within a sphere whose radius is about 0.4 of its atom's shortest bond.", "A label such as Cl1 counts that element's sites, in the structure's order.", "The values with spin–orbit coupling rest on a further run, with no atom moved and the spins started along c. All the others leave it out.", "In our tests on five chlorides and bromides, the gap in r²SCAN with a U was up to 1.5 eV too narrow.", "With spin–orbit coupling a gap in r²SCAN+U+rVV10 is usually too narrow, so it needn't be nearer the real one than the gap without."], "caution": "Some of these results are doubtful; see the notes after them.", "values": {"magnetic_order": "antiferromagnetic", "kind_of_order_is_decided_in_this_method": true, "net_moment_μB_per_formula_unit": 0.0, "site_moments_μB": {"Fe": [3.47, -3.47], "Cl1": [0.03, -0.03], "Cl2": [0.05, -0.05]}, "with_spin_orbit": {"sizes_of_spin_moments_μB": {"Fe": 3.47}}, "without_it_on_the_same_k_points": {"sizes_of_spin_moments_μB": {"Fe": 3.47}}, "list_of_orders": [{"order": "spins opposed in all of the Fe–Fe pairs at 3.77 Å, all at 5.24 Å, none at 5.47 Å, none at 5.70 Å and all at 5.71 Å", "energy_meV_per_magnetic_atom": -8.9}, {"order": "the ground state's order (spins opposed in all of the Fe–Fe pairs at 3.77 Å, all at 5.24 Å, none at 5.47 Å, all at 5.70 Å and none at 5.71 Å)", "energy_meV_per_magnetic_atom": -8.8}, {"order": "spins opposed in all of the Fe–Fe pairs at 3.77 Å, none at 5.24 Å, all at 5.47 Å, all at 5.70 Å and none at 5.71 Å", "energy_meV_per_magnetic_atom": -8.4}, {"order": "spins opposed in all of the Fe–Fe pairs at 3.77 Å, none at 5.24 Å, all at 5.47 Å, none at 5.70 Å and all at 5.71 Å", "energy_meV_per_magnetic_atom": -8.2}, {"order": "parallel spins", "energy_meV_per_magnetic_atom": 0}]}, "structure": {"cell": {"a": 13.539, "b": 10.698, "c": 6.872, "beta": 107.88}, "sites": [["Pb", "4e", 0, 0.1612, 0.25], ["Fe", "8f", 0.2056, 0.4282, 0.2257], ["Cl", "8f", 0.1157, 0.0547, 0.6473], ["Cl", "8f", 0.1134, 0.2806, 0.009], ["Cl", "8f", 0.1593, 0.388, 0.5241]], "relaxed_in": "r²SCAN+U+rVV10 (U = 2.5 eV on Fe)", "starting_structure": "a calculated one from the Alexandria database"}, "ground_state": {"method": "r²SCAN+U+rVV10", "program": "dft", "energy_above_hull_meV_per_atom": 102}, "notes_on_the_results": {"notes": ["By their coarse meshes of k-points, the list's energies can be several meV off.", "The crystal's relaxation moved far from the starting structure.", "Spins are opposed in all of the Fe–Fe pairs at 3.76 Å and in all at 5.24 Å. The spins form alternating (001) layers, 3.3 Å apart.", "This is the lowest state found from 16 collinear starts. The list's distances and energies, per Fe, are from rougher runs with fewer k-points, on the structure relaxed from parallel spins. With the two compared states relaxed and with the full k-points, this state lies 9.2 meV per Fe below parallel spins. The order that is lowest in the list has no final run to set against this one, so the pattern of the opposed spins is in doubt. The list leaves out further states, from −4.8 up.", "The electrons with a U may settle in several states, and this is the lowest that a search found in this cell."]}}